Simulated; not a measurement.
{"material": "amorphous Hf₆₈Al₁₉Si₁₃ oxide", "family": "amorphous high-κ oxides", "design": {"base": "Hf", "second": "Al", "second_percent": 19, "third": "Si", "third_percent": 13, "fourth": null, "fourth_percent": 0, "nitrogen": 0}, "nominal_atomic_percent": {"Al": 6.54, "Hf": 23.41, "O": 65.58, "Si": 4.48}, "method": "One cell of this glass, which learned potentials quenched from the melt and DFT then relaxed. One cell's values scatter about the glass's. Springs kept the hot anions from pairing. So fast a quench leaves more disorder than a real glass has, and the composition may really crystallise or unmix. VASP then calculated the cells in r²SCAN+rVV10 at one k-point, without spin. A cell counts as relaxed if no force is over 0.15 eV/Å. A learned potential proposes how the ions follow a strain or a field, and directions in which it slides are pinned. That can leave one cell's modulus a fifth too high. The moduli are Voigt's averages, an upper bound. Neighbours are counted within 1.32 times the cation's usual distance to its three nearest anions, and their means are over the cations. The mean bond length averages each kind of bond's median. The formation energy is from the elements' crystals and molecules, whose runs had their own cutoff and k-meshes, with no correction. The electrons' responses are plain r²SCAN's. The spectrum is of independent electrons on a finer mesh, with the empty bands raised by HSE06's shift. Tauc's line is fitted where α is 30,000 to 200,000 per cm, and no gap is given where it ends well below the cells' lowest transitions. The index is at 633 nm, from ε∞ in a finite field, with that spectrum's dispersion.", "check_against_measurements": {"summary": "Against measurements on dense films and bulk glasses of oxides and oxynitrides, this method's mean error, and its root-mean-square error in a change, were: density 1% low and 5% (45 cases); Young's modulus 18% low and 21% (29 cases); index 1% high and 3% (34 cases); dielectric constant κ 3% low and 37% (76 cases); Tauc gap 13% low and 23% (31 cases, and 1 with no value). Over amorphous materials of all sorts, they were 1% high and 2% for 50 bond lengths, and 1% high and 13% for 53 coordination numbers. No formation energy or thermal conductivity was compared.", "properties": {"density": {"bar": "met", "least_change_taken_as_resolved": "12%"}, "Young's modulus": {"bar": "missed, with an error in a change of 21% (23% among films), against a bar of 11% and 64% for predicting no change", "least_change_taken_as_resolved": "26%"}, "refractive index": {"bar": "missed, with an error in a change of 4.1% among films, against a bar of 3.5% and 19% for predicting no change", "least_change_taken_as_resolved": "7%"}, "dielectric constant κ": {"bar": "missed, with an error in a change of 37% (45% among films), against a bar of 15% and 90% for predicting no change", "least_change_taken_as_resolved": "57%"}, "Tauc gap": {"bar": "missed, with an error in a change of 23%, against a bar of 9% and 39% for predicting no change", "least_change_taken_as_resolved": "26%"}, "mean bond length": {"bar": "missed, with an error in a change of 2.7% among films, against a bar of 2% and 22% for predicting no change", "least_change_taken_as_resolved": "4%"}, "mean coordination number": {"bar": "missed, with an error in a change of 13% (15% among films), against a bar of 10% and 69% for predicting no change", "least_change_taken_as_resolved": "17%"}}}, "atoms_in_the_cell": {"Al": 6, "Hf": 23, "O": 63, "Si": 4}, "density_g_per_cm3": 8.049, "youngs_modulus_gpa": 174.465, "mean_coordination": 5.939, "mean_bond_length_angstrom": 2.034, "formation_energy_ev_per_atom": -3.552, "bulk_modulus_gpa": 146.638, "shear_modulus_gpa": 67.014, "failures": [], "structure_from_the_learned_potential": {"cubic_cell_side_angstrom": 10.384, "positions_angstrom": {"Al": [[7.86, 6.526, 9.223], [3.085, 3.189, 5.842], [6.675, 0.398, 10.303], [7.434, 3.383, 7.518], [8.8, 4.624, 5.194], [9.203, 9.129, 0.563]], "Hf": [[3.737, 0.079, 8.583], [3.235, 6.277, 7.938], [8.826, 7.85, 6.0], [4.055, 0.261, 4.906], [9.742, 1.676, 9.711], [9.554, 2.718, 2.965], [8.652, 0.802, 6.276], [5.107, 6.966, 0.67], [10.326, 4.372, 7.802], [6.202, 8.625, 7.608], [7.511, 5.714, 2.487], [3.136, 8.096, 2.889], [1.649, 8.707, 6.392], [1.175, 5.715, 4.819], [6.541, 2.611, 4.649], [4.888, 1.317, 1.87], [7.188, 3.705, 10.346], [6.199, 6.209, 5.686], [10.32, 9.695, 3.69], [0.725, 7.789, 9.274], [6.784, 9.183, 3.393], [1.903, 0.238, 1.348], [4.243, 4.458, 2.905]], "O": [[8.106, 6.303, 4.618], [0.245, 7.969, 4.882], [8.696, 2.774, 1.13], [3.325, 2.971, 1.7], [6.611, 7.48, 2.246], [1.191, 5.937, 8.395], [7.908, 3.954, 3.636], [4.94, 6.964, 7.068], [10.329, 8.31, 7.417], [5.929, 0.633, 4.017], [8.52, 9.539, 4.745], [8.251, 4.805, 8.546], [1.244, 4.384, 1.379], [1.257, 1.941, 0.392], [4.776, 8.798, 3.816], [1.371, 3.059, 6.868], [1.965, 0.178, 7.5], [2.468, 9.31, 4.701], [0.035, 3.52, 9.491], [2.447, 1.529, 5.482], [7.958, 9.571, 7.228], [0.482, 9.718, 10.343], [10.142, 1.255, 7.742], [7.968, 2.344, 8.953], [6.368, 7.557, 9.488], [9.111, 7.738, 9.826], [4.566, 9.774, 6.727], [3.848, 6.287, 2.275], [5.768, 4.893, 1.376], [6.661, 8.18, 5.428], [6.928, 4.35, 6.055], [2.362, 6.811, 6.046], [6.231, 10.174, 1.565], [5.629, 5.395, 4.014], [0.404, 1.077, 2.686], [3.693, 4.328, 7.229], [0.254, 0.396, 5.559], [1.066, 6.885, 0.582], [1.513, 6.459, 3.047], [7.613, 6.956, 7.397], [4.62, 2.487, 5.246], [3.837, 8.492, 1.095], [9.953, 5.741, 6.174], [2.791, 4.429, 4.551], [1.331, 8.991, 2.379], [10.374, 4.096, 4.229], [5.589, 2.879, 2.856], [5.795, 3.832, 8.702], [7.78, 5.615, 0.417], [9.535, 5.805, 2.238], [2.584, 8.301, 8.348], [8.49, 1.639, 4.274], [5.706, 10.049, 9.029], [3.053, 3.663, 9.65], [3.527, 0.582, 0.155], [3.993, 6.127, 9.692], [6.963, 1.836, 6.54], [3.32, 0.475, 2.838], [9.068, 3.309, 6.508], [8.387, 0.121, 10.25], [8.89, 9.152, 2.294], [4.047, 1.91, 8.02], [5.986, 2.006, 0.282]], "Si": [[2.171, 3.301, 0.577], [4.224, 3.418, 8.524], [1.177, 1.367, 6.622], [0.666, 5.884, 1.741]]}}, "structure_relaxed_by_dft": {"cubic_cell_side_angstrom": 10.359, "positions_angstrom": {"Al": [[7.828, 6.515, 9.201], [3.063, 3.191, 5.817], [6.664, 0.396, 10.265], [7.405, 3.361, 7.501], [8.778, 4.607, 5.191], [9.177, 9.093, 0.562]], "Hf": [[3.724, 0.065, 8.565], [3.227, 6.26, 7.926], [8.813, 7.827, 5.995], [4.045, 0.267, 4.876], [9.728, 1.659, 9.706], [9.543, 2.726, 2.956], [8.628, 0.815, 6.26], [5.093, 6.96, 0.682], [10.289, 4.365, 7.804], [6.185, 8.616, 7.572], [7.468, 5.693, 2.496], [3.117, 8.067, 2.896], [1.655, 8.704, 6.375], [1.153, 5.728, 4.82], [6.526, 2.623, 4.622], [4.884, 1.308, 1.849], [7.172, 3.698, 10.322], [6.181, 6.197, 5.676], [10.304, 9.675, 3.684], [0.726, 7.787, 9.248], [6.778, 9.168, 3.401], [1.913, 0.227, 1.345], [4.22, 4.423, 2.914]], "O": [[8.081, 6.287, 4.61], [0.254, 7.94, 4.868], [8.679, 2.764, 1.121], [3.322, 2.959, 1.68], [6.585, 7.462, 2.266], [1.187, 5.923, 8.371], [7.901, 3.942, 3.632], [4.926, 6.951, 7.058], [10.313, 8.285, 7.395], [5.928, 0.638, 4.006], [8.51, 9.522, 4.741], [8.237, 4.787, 8.538], [1.246, 4.361, 1.392], [1.263, 1.917, 0.38], [4.761, 8.789, 3.812], [1.365, 3.065, 6.849], [1.954, 0.178, 7.498], [2.448, 9.291, 4.666], [0.052, 3.515, 9.494], [2.444, 1.521, 5.48], [7.951, 9.546, 7.216], [0.479, 9.695, 10.318], [10.125, 1.258, 7.731], [7.96, 2.329, 8.925], [6.344, 7.553, 9.467], [9.088, 7.714, 9.789], [4.53, 9.735, 6.698], [3.861, 6.273, 2.305], [5.749, 4.887, 1.378], [6.644, 8.17, 5.415], [6.925, 4.342, 6.046], [2.363, 6.804, 6.039], [6.222, 10.138, 1.549], [5.634, 5.323, 4.014], [0.407, 1.077, 2.68], [3.688, 4.324, 7.194], [0.259, 0.386, 5.554], [1.055, 6.86, 0.575], [1.503, 6.449, 3.038], [7.58, 6.929, 7.375], [4.59, 2.517, 5.176], [3.797, 8.478, 1.09], [9.906, 5.736, 6.177], [2.771, 4.44, 4.537], [1.321, 8.964, 2.368], [10.353, 4.092, 4.235], [5.598, 2.87, 2.82], [5.79, 3.812, 8.661], [7.743, 5.618, 0.421], [9.502, 5.755, 2.237], [2.591, 8.289, 8.341], [8.479, 1.636, 4.254], [5.693, 10.035, 8.99], [3.044, 3.655, 9.607], [3.533, 0.597, 0.151], [3.991, 6.101, 9.68], [6.918, 1.824, 6.516], [3.312, 0.487, 2.835], [9.042, 3.277, 6.49], [8.371, 0.115, 10.227], [8.867, 9.123, 2.291], [4.028, 1.898, 7.972], [5.974, 1.999, 0.26]], "Si": [[2.16, 3.289, 0.558], [4.215, 3.402, 8.484], [1.172, 1.37, 6.62], [0.659, 5.862, 1.74]]}}, "run_times": ["melt and quench on the learned potential PET-MAD-S 1.6 (with VASP's single points, to correct its pressure), 6 runs (96 to 102 atoms): 7,117 to 7,586 s each on 4 vCPUs (AMD EPYC).", "r²SCAN+rVV10 relaxation in VASP, 6 runs (96 to 102 atoms): 262 to 617 s each on 16 vCPUs (AMD EPYC, Intel Xeon).", "r²SCAN response to a field in VASP, 4 runs (96 to 102 atoms): 1,375 to 2,341 s each on 16 vCPUs (AMD EPYC).", "r²SCAN+rVV10 force constants in VASP, 4 runs (96 to 102 atoms): 711 to 1,294 s each on 16 vCPUs (AMD EPYC).", "r²SCAN+rVV10 elastic constants in VASP, 6 runs (96 to 102 atoms): 1,324 to 2,202 s each on 16 vCPUs (AMD EPYC, Intel Xeon).", "HSE06 levels in VASP, 4 runs (96 to 102 atoms): 158 to 282 s each on 16 vCPUs (AMD EPYC).", "r²SCAN optical spectrum in VASP, 4 runs (96 to 102 atoms): 450 to 1,132 s each on 16 vCPUs (AMD EPYC, Intel Xeon)."]}